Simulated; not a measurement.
{"formula": "BaLaAgTe2S", "space_group": "Cmcm", "property": "spin–orbit splittings at the band edges", "method": {"name": "r²SCAN with spin–orbit coupling", "program": "dft", "known_error": "In our tests on 11 semiconductors with no atom heavier than tellurium, r²SCAN's split-off energies were typically 5% under the measured ones (in Carrier and Wei, arXiv:cond-mat/0403409), while its gaps are usually too narrow, and its spin splittings have had only one test against measurement (Sakano et al., arXiv:1205.3005)."}, "notes": ["The bands, and so the gap, were made self-consistent with spin–orbit coupling, with no atom moved.", "The crystal has an inversion, which with time reversal keeps every level twofold, so no band's spins are split.", "Coordinates of k are in the reciprocal axes of the conventional cell.", "The remaining notes are on the crystal's structure and ground state.", "r²SCAN+rVV10 puts Cu's and Ag's filled d levels too high, so such a compound's gap is typically 0.6 to 1.1 eV too narrow, and can close.", "With spin–orbit coupling a gap in r²SCAN+rVV10 is usually too narrow, so it needn't be nearer the real one than the gap without."], "caution": "Some of these results are doubtful; see the notes after them.", "structure": {"cell": {"a": 4.518, "b": 14.862, "c": 11.006}, "sites": [["Ag", "4c", 0, 0.4775, 0.25], ["Ba", "4c", 0, 0.7263, 0.25], ["La", "4a", 0, 0, 0], ["Te", "8f", 0, 0.3527, 0.0604], ["S", "4c", 0, 0.07, 0.25]], "relaxed_in": "r²SCAN+rVV10", "starting_structure": "a calculated one from the Open Quantum Materials Database"}, "values": {"r²SCAN_gap_without_the_coupling_eV": 1.36, "r²SCAN_gap_with_the_coupling_eV": 1.19, "valence_top_at": "Γ", "conduction_bottom_at": "zone-boundary point k = (0, 1, 0)", "valence_spin_splitting_meV": 0, "valence_spin_splitting_coefficient_α_eV_Å": 0, "conduction_spin_splitting_meV": 0, "conduction_spin_splitting_coefficient_α_eV_Å": 0}, "ground_state": {"method": "r²SCAN+rVV10", "program": "dft", "energy_above_hull_meV_per_atom": 20, "magnetic_order": "none"}, "notes_on_the_results": {"notes": ["Without the coupling, the valence edge at Γ has three levels within 135 meV. With it, the second pair of levels there lies 59 meV lower than the first, and the third 231 meV lower. The closest fit to one threefold level has a split-off energy of 160 meV. That doesn't count as a value, since without the coupling another level lies only 23 meV beyond them, and may be among those pairs.", "Without the coupling, the conduction edge isn't a threefold level that lies clear of the other bands, so it gets no split-off energy."]}, "run_times": {"this_property": ["r²SCAN single point, 2 runs (12 atoms): 12 s (24 k-points) and 28 s (120 k-points) on 4 vCPUs (AMD EPYC).", "r²SCAN single point with band energies, 2 runs (12 atoms, 24 k-points): 13 s (bands at 15 k-points) and 21 s (bands at 49 k-points) on 4 vCPUs (AMD EPYC).", "r²SCAN+SOC single point with band energies (12 atoms, 24 k-points, with a search for the band edges over many further k-points): 32 s on 16 vCPUs (AMD EPYC).", "Together these used 13 vCPU-minutes."]}}